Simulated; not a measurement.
{"material": "amorphous SiO₂/largely crystalline HfO₂ with an oxide layer of 50% Ce and 50% Yb, at 3.6×10¹⁴ cations/cm²", "family": "thinner and thicker dipole layers between amorphous silica and largely crystalline hafnia", "design": {"dopant": "Ce", "codopant": "Yb", "share": 50, "cations": 4}, "added_cations_1e14_per_cm2": {"Ce": 1.81, "Yb": 1.81}, "method": "Learned potentials made this structure. NEP89 quenched the two films, and PET-MAD relaxed them, and then, with every mass set to 25 u, melted the middle of the stack at 5000 K, held it at 3200 K for 4.5 ps, cooled it to 1400 K in 9 ps and then to 100 K, and relaxed it. r²SCAN in VASP at 420 eV (PAW, Γ point, dipole correction) then relaxed it for up to 12 steps, towards 0.12 eV/Å. Atoms tagged 0 stayed where the potentials put them, and those tagged 2 moved as one body. A threshold shift is the vacuum step of a blank, which is the same stack with a layer of HfO₂, less this stack's. The learned potential is poor for open 4f shells, so it melted Lu in place of Yb, and only the DFT relaxation tells the two apart. There Yb is trivalent, with its 4f electrons held in the core, so their levels are left out of the gap. Our DFT code has no PAW file of Eu, Gd or Yb with 4f in the core, so VASP calculated these cells. The undoped ones are our DFT code's. The blank's layer has as many cations as this one. What HSE06 adds to the blank is taken from a blank with eight. No cell was tested for whether bonds still join the silica to the hafnia.", "check_against_measurements": "At this dose the method failed its check. With La, Al and Y, mean shifts from the blank were 0.165 V off, where predicting no shift gives 0.166, though the three came out in the measured order. From the stack with no layer, which wasn't the check's zero, they were 0.05 V off. The measured values were interpolated or scaled from other doses, and the other elements and quantities are unchecked at this one. No measured shift was compared for Ce. No measured shift was compared for Yb.", "limits": "There is no silicon channel, gate metal or fixed charge, and the layer was put at the interface by hand. The potentials have no explicit long-range electrostatics. PET-MAD's energies favour large dipoles more than r²SCAN's do, so it probably exaggerates differences between layers. The slab's free faces can set its gap. The melt's height is fixed by an assumed volume for each oxide, which the added thickness mostly repeats.", "note": "This is one small glass. Its step scatters from glass to glass by 0.6 to 1.2 V, depending on the layer, so only the mean of many is a prediction. A state's shares are of its weight inside VASP's PAW spheres, and another division would give other shares.", "zero_of_the_shifts": "The blank only adds HfO₂ to HfO₂, which should shift nothing, yet its vacuum step lies 0.21 ± 0.05 V from that of the stack with no layer, for an unknown cause. So the zero of these shifts is unsure by about that much, and those from the blank were mostly more negative than the measured ones.", "threshold_shift_of_all_cells_V": {"mean": -0.228, "standard_error": 0.074, "cells": 122, "mean_from_the_stack_with_no_layer": -0.015}, "r2SCAN": {"vacuum_step_hafnia_less_silica_eV": -2.112, "slab_gap_eV": 0.953, "highest_filled_state_shares": {"Si": 0.01, "O": 0.96, "Hf": 0.01, "Ce": 0.01, "Yb": 0.01}, "lowest_empty_state_shares": {"Si": 0.0, "O": 0.01, "Hf": 0.0, "Ce": 0.99, "Yb": 0.0}, "threshold_shift_V": 0.95, "largest_force_left_eV_per_angstrom": 0.089, "dopants": {"Ce": {"effective_coordination_number": 4.19, "oxygen_bond_angstrom": 2.208, "share_of_its_oxygens_on_Si": 0.2, "share_of_its_oxygens_on_Hf": 0.9}, "Yb": {"effective_coordination_number": 5.06, "oxygen_bond_angstrom": 2.198, "share_of_its_oxygens_on_Si": 0.73, "share_of_its_oxygens_on_Hf": 0.91}}, "Si_O_Si_bridges": 39, "oxygens_on_one_Si": 18, "O_O_bonds": 0}, "structure_from_the_learned_potentials": {"cell_angstrom": [10.5, 10.5, 28.0], "elements": "Si Si O O Si O O Si O Si Si Si O O O O Si Si O O O O Si O O O O O Si O Si O O O O O Si O Si O Si O O O O O O O O O Si O Si Si Si Si O Si O O O O O Si Si O O O O O O Si O Hf O Hf O O O O O O O O O Hf O Hf Hf O O O O O O Hf Hf O Hf Hf O O O O O O Hf Hf O Hf Hf Hf O O Hf O Hf O O Hf O Hf O O Hf Hf O Hf O O O O O O Hf O O O O Hf O Hf O O O O Ce O Yb Yb O Ce O O O", "tags": "01100001000110100010110101011010010101101011100000010111000111101101010122212111112121121221121211112112222111212221222222221211222111221122111111111111111", "positions_angstrom": [[4.136, 7.156, 6.409], [7.486, 10.085, 11.923], [7.515, 2.64, 11.164], [8.192, 3.64, 8.727], [0.783, 10.255, 6.061], [3.46, 0.611, 9.093], [5.888, 6.121, 8.628], [4.979, 3.291, 14.257], [10.328, 5.417, 8.006], [1.398, 2.364, 6.554], [1.23, 7.497, 5.98], [5.201, 7.364, 15.289], [8.224, 9.308, 10.728], [1.045, 3.868, 6.13], [2.541, 2.689, 10.195], [9.166, 0.664, 8.926], [3.33, 0.616, 7.486], [4.938, 7.411, 9.024], [6.822, 7.177, 14.927], [4.761, 0.127, 6.946], [8.679, 0.509, 12.528], [3.417, 9.896, 14.182], [5.347, 4.935, 7.606], [3.2, 0.359, 11.625], [4.253, 4.158, 8.515], [6.754, 9.083, 12.979], [7.31, 9.97, 7.162], [1.223, 6.464, 10.049], [9.238, 8.07, 10.896], [4.71, 5.647, 6.29], [8.589, 3.467, 10.288], [0.608, 2.029, 7.936], [0.932, 1.259, 5.426], [1.018, 0.597, 10.138], [3.703, 7.352, 7.968], [3.712, 4.826, 10.991], [5.804, 9.42, 7.23], [5.097, 2.624, 10.369], [8.037, 5.649, 12.315], [8.168, 1.87, 6.78], [10.474, 1.515, 9.338], [9.794, 10.191, 6.657], [0.617, 0.625, 13.987], [6.19, 0.444, 11.412], [2.712, 7.462, 12.104], [0.265, 6.257, 5.537], [1.03, 7.616, 7.61], [5.348, 8.243, 6.162], [2.071, 10.156, 7.079], [5.714, 8.797, 8.734], [7.937, 3.423, 7.154], [10.016, 2.72, 10.303], [8.584, 0.428, 7.404], [2.565, 1.053, 10.362], [3.864, 3.603, 9.985], [1.25, 6.985, 11.62], [6.418, 3.913, 6.977], [10.377, 4.962, 6.444], [2.784, 7.264, 5.552], [4.774, 7.468, 10.657], [0.216, 8.286, 11.566], [8.732, 4.847, 11.088], [9.171, 9.783, 14.712], [0.256, 6.779, 8.775], [6.056, 2.073, 11.503], [8.497, 7.152, 11.998], [2.973, 2.084, 6.856], [9.444, 7.511, 9.383], [0.846, 8.879, 5.21], [0.713, 5.856, 12.66], [8.918, 4.305, 6.199], [9.528, 0.729, 13.893], [3.55, 0.378, 22.726], [10.17, 7.376, 21.262], [6.036, 2.127, 20.962], [8.911, 5.669, 18.471], [6.034, 5.626, 20.97], [4.334, 4.678, 13.855], [5.86, 0.77, 17.065], [9.639, 7.446, 18.985], [0.313, 9.336, 17.161], [9.879, 4.009, 19.078], [0.784, 9.125, 20.97], [7.413, 10.447, 19.018], [0.782, 5.627, 20.976], [0.105, 5.591, 14.542], [1.055, 2.324, 17.704], [2.257, 2.127, 22.354], [4.345, 0.362, 15.541], [8.798, 3.875, 22.731], [8.759, 2.132, 20.767], [6.451, 0.424, 14.811], [10.343, 0.421, 19.207], [3.512, 2.134, 20.77], [5.011, 6.124, 16.281], [10.169, 3.876, 21.259], [2.457, 3.443, 16.651], [2.871, 10.361, 16.802], [4.493, 6.02, 12.284], [7.492, 1.75, 15.978], [6.034, 9.126, 20.967], [7.67, 8.776, 17.074], [8.977, 0.856, 17.018], [3.51, 9.124, 20.774], [3.548, 3.876, 22.729], [8.756, 5.625, 20.774], [2.256, 5.625, 22.359], [5.999, 9.358, 18.232], [5.137, 7.574, 18.978], [9.186, 9.374, 18.342], [2.256, 9.125, 22.358], [7.355, 9.128, 14.951], [8.798, 0.379, 22.721], [8.797, 7.376, 22.733], [7.505, 9.125, 22.355], [7.006, 5.61, 17.906], [10.173, 0.377, 21.254], [6.357, 3.875, 22.78], [3.507, 5.625, 20.773], [7.507, 2.127, 22.351], [3.547, 7.375, 22.727], [4.922, 0.377, 21.256], [6.359, 0.378, 22.78], [1.107, 3.875, 22.786], [5.71, 2.038, 18.665], [7.505, 5.625, 22.357], [9.305, 5.457, 16.488], [4.887, 5.692, 18.274], [1.11, 0.377, 22.78], [1.107, 7.378, 22.79], [6.357, 7.377, 22.783], [5.505, 2.432, 12.986], [4.734, 0.259, 19.199], [0.719, 7.372, 15.026], [4.919, 3.876, 21.255], [8.759, 9.122, 20.772], [5.227, 3.908, 19.169], [3.124, 4.937, 17.651], [0.785, 2.128, 20.967], [4.92, 7.374, 21.256], [6.299, 3.411, 15.299], [9.506, 2.107, 18.481], [8.629, 5.25, 13.817], [3.756, 2.195, 17.844], [1.29, 4.238, 15.299], [8.879, 2.038, 14.593], [2.374, 0.764, 18.687], [3.895, 2.402, 15.17], [7.332, 5.288, 15.707], [4.142, 9.173, 12.27], [6.433, 5.535, 12.321], [1.138, 9.39, 15.266], [4.484, 7.444, 13.875], [5.232, 8.831, 16.085], [7.516, 2.737, 17.874]]}, "structure_after_r2SCAN": {"cell_angstrom": [10.5, 10.5, 28.0], "elements": "Si Si O O Si O O Si O Si Si Si O O O O Si Si O O O O Si O O O O O Si O Si O O O O O Si O Si O Si O O O O O O O O O Si O Si Si Si Si O Si O O O O O Si Si O O O O O O Si O Hf O Hf O O O O O O O O O Hf O Hf Hf O O O O O O Hf Hf O Hf Hf O O O O O O Hf Hf O Hf Hf Hf O O Hf O Hf O O Hf O Hf O O Hf Hf O Hf O O O O O O Hf O O O O Hf O Hf O O O O Ce O Yb Yb O Ce O O O", "tags": "01100001000110100010110101011010010101101011100000010111000111101101010122212111112121121221121211112112222111212221222222221211222111221122111111111111111", "positions_angstrom": [[4.136, 7.156, 6.409], [7.552, 10.19, 11.826], [7.508, 2.737, 11.172], [8.192, 3.64, 8.727], [0.783, 10.255, 6.061], [3.46, 0.611, 9.093], [5.888, 6.121, 8.628], [5.016, 3.476, 14.176], [10.328, 5.417, 8.006], [1.398, 2.364, 6.554], [1.23, 7.497, 5.98], [5.338, 7.605, 15.184], [8.198, 9.361, 10.62], [1.045, 3.868, 6.13], [2.526, 2.737, 10.174], [9.166, 0.664, 8.926], [3.33, 0.616, 7.486], [4.938, 7.411, 9.024], [6.967, 7.404, 14.889], [4.761, 0.127, 6.946], [8.784, 0.609, 12.353], [3.511, 10.044, 14.094], [5.347, 4.935, 7.606], [3.211, 0.459, 11.623], [4.253, 4.158, 8.515], [6.894, 9.216, 12.947], [7.31, 9.97, 7.162], [1.237, 6.514, 10.047], [9.221, 8.134, 10.823], [4.71, 5.647, 6.29], [8.608, 3.521, 10.282], [0.608, 2.029, 7.936], [0.932, 1.259, 5.426], [1.02, 0.622, 10.138], [3.703, 7.352, 7.968], [3.754, 4.861, 11.007], [5.804, 9.42, 7.23], [5.08, 2.644, 10.33], [8.048, 5.734, 12.283], [8.168, 1.87, 6.78], [10.465, 1.529, 9.336], [9.794, 10.191, 6.657], [0.731, 0.836, 13.791], [6.21, 0.527, 11.4], [2.717, 7.603, 12.066], [0.265, 6.257, 5.537], [1.03, 7.616, 7.61], [5.348, 8.243, 6.162], [2.071, 10.156, 7.079], [5.714, 8.797, 8.734], [7.937, 3.423, 7.154], [10.014, 2.737, 10.31], [8.584, 0.428, 7.404], [2.558, 1.104, 10.341], [3.853, 3.641, 9.982], [1.252, 7.114, 11.581], [6.418, 3.913, 6.977], [10.377, 4.962, 6.444], [2.784, 7.264, 5.552], [4.794, 7.507, 10.654], [0.198, 8.396, 11.486], [8.752, 4.909, 11.076], [9.301, 10.022, 14.608], [0.256, 6.779, 8.775], [6.055, 2.156, 11.466], [8.483, 7.238, 11.942], [2.973, 2.084, 6.856], [9.43, 7.511, 9.345], [0.846, 8.879, 5.21], [0.711, 6.027, 12.653], [8.918, 4.305, 6.199], [9.634, 0.916, 13.7], [3.687, 0.803, 22.532], [10.307, 7.8, 21.069], [6.173, 2.551, 20.768], [9.026, 6.085, 18.339], [6.171, 6.05, 20.776], [4.314, 4.856, 13.853], [5.964, 1.097, 16.899], [9.785, 7.856, 18.829], [0.497, 9.735, 17.074], [9.986, 4.403, 18.905], [0.922, 9.549, 20.776], [7.544, 10.917, 18.86], [0.92, 6.051, 20.782], [0.109, 5.85, 14.519], [1.21, 2.674, 17.558], [2.394, 2.551, 22.16], [4.507, 0.57, 15.351], [8.936, 4.299, 22.537], [8.896, 2.556, 20.573], [6.59, 0.629, 14.676], [10.449, 0.854, 19.039], [3.649, 2.558, 20.576], [5.135, 6.375, 16.189], [10.307, 4.3, 21.066], [2.612, 3.797, 16.511], [3.066, 10.682, 16.685], [4.507, 6.12, 12.245], [7.617, 1.998, 15.778], [6.172, 9.55, 20.773], [7.798, 9.149, 16.993], [9.126, 1.212, 16.854], [3.648, 9.548, 20.58], [3.685, 4.3, 22.535], [8.894, 6.05, 20.58], [2.393, 6.049, 22.165], [6.149, 9.767, 18.12], [5.248, 7.982, 18.833], [9.345, 9.786, 18.185], [2.393, 9.549, 22.164], [7.5, 9.341, 14.864], [8.936, 0.803, 22.527], [8.934, 7.8, 22.539], [7.642, 9.549, 22.161], [7.12, 6.009, 17.842], [10.31, 0.801, 21.06], [6.494, 4.299, 22.586], [3.644, 6.05, 20.579], [7.644, 2.551, 22.157], [3.684, 7.8, 22.534], [5.06, 0.801, 21.062], [6.497, 0.802, 22.586], [1.244, 4.299, 22.592], [5.867, 2.422, 18.468], [7.642, 6.049, 22.164], [9.379, 5.784, 16.378], [4.99, 6.081, 18.186], [1.247, 0.801, 22.587], [1.244, 7.802, 22.596], [6.494, 7.801, 22.589], [5.471, 2.554, 12.931], [4.88, 0.668, 19.036], [0.72, 7.662, 14.948], [5.056, 4.3, 21.061], [8.896, 9.546, 20.578], [5.38, 4.279, 18.996], [3.25, 5.278, 17.537], [0.922, 2.552, 20.773], [5.057, 7.798, 21.063], [6.362, 3.617, 15.165], [9.614, 2.511, 18.289], [8.65, 5.4, 13.798], [3.877, 2.567, 17.734], [1.345, 4.549, 15.252], [8.958, 2.236, 14.358], [2.509, 1.119, 18.503], [3.949, 2.593, 15.098], [7.381, 5.496, 15.669], [4.184, 9.266, 12.16], [6.438, 5.602, 12.313], [1.285, 9.656, 15.115], [4.621, 7.615, 13.768], [5.364, 9.09, 15.944], [7.642, 3.123, 17.607]]}, "run_times": ["melt and quench of 2 cells with the learned potential PET-MAD, 64 runs (155 atoms): 1,972 to 4,486 s each on 4 vCPUs (AMD EPYC, Intel Xeon).", "r²SCAN relaxation in VASP, 128 runs (155 atoms): 1,279 to 12,850 s each on 16 vCPUs (AMD EPYC, Intel Xeon).", "HSE06 single point in VASP, 4 runs (155 atoms): 1,274 to 2,523 s each on 16 vCPUs (AMD EPYC, Intel Xeon)."]}